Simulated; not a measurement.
{"formula": "YFe2GeSi", "space_group": "I4mm", "property": "Bader charges", "method": {"name": "r²SCAN, with Bader's analysis of the density", "program": "our DFT code", "known_error": "In our tests on over 100 crystals, our DFT code's and VASP's mean charges of an element differed by 0.01 e in the median, and by about 0.3 e at most, in perchlorates, where our DFT code's match a calculation with all the electrons."}, "notes": ["A Bader charge is not an oxidation state: in a salt it's usually smaller, and in an alloy it also counts how the atoms share the space.", "Our own script averages the atoms' charges, and gives any maximum of the density on a bond between two like atoms of a non-metal or metalloid to those atoms.", "Electrons between the atoms, as in an electride, count as an atom's unless the density has a maximum there.", "The remaining notes are on the crystal's structure and ground state.", "r²SCAN puts the magnetic metals Cr, Fe and Co too low in energy beside many of their compounds, so one that has been made can seem unstable, most of all where that element is among its competing phases.", "r²SCAN can give a metal moments that are too large, or that the real one lacks, and can choose the wrong order."], "structure": {"cell": {"a": 3.891, "c": 10.663}, "sites": [["Y", "2a", 0, 0, 0], ["Fe", "4b", 0, 0.5, 0.2426], ["Ge", "2a", 0, 0, 0.3844], ["Si", "2a", 0, 0, 0.6129]], "relaxed_in": "r²SCAN", "starting_structure": "a calculated one from the Open Quantum Materials Database"}, "values": {"mean_charges_e": {"Y": 1.68, "Fe": 0.1, "Ge": -1.09, "Si": -0.79}, "mean_basin_volumes_Å3": {"Y": 14.8, "Fe": 13.6, "Ge": 20.5, "Si": 18.2}}, "ground_state": {"method": "r²SCAN", "program": "our DFT code", "energy_above_hull_meV_per_atom": 8, "magnetic_order": "ferromagnetic"}, "run_times": {"this_property": ["Our DFT code, r²SCAN single point with Bader charges (5 atoms, 1,125 k-points, spin-polarised): 56 s on 4 vCPUs (AMD EPYC)."]}}